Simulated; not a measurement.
{"formula": "Ta3Mn", "space_group": "P4/mmm", "property": "relaxed structure and formation energy", "method": {"name": "r²SCAN", "program": "our DFT code", "known_error": "On alloys and other crystals with few anions or none in our tests, it missed measured formation enthalpies by 0.05 eV per atom and volumes by 1.5% on average. Its competing phases and elements may have used any of our builds. Put on one zero, their energies agreed within 0.13 meV per atom in nine of ten, but about one magnetic run in fifty ended in another state."}, "notes": ["A learned potential took the relaxation's first steps, and DFT finished it. No distortion of lower symmetry was looked for, except any that an order of spins or orbitals brings, so the crystal may be unstable against one.", "The values with spin–orbit coupling rest on a further run, with no atom moved. All the others leave it out. In our tests on six compounds, our DFT code and VASP differed by 0.01 eV per atom on average in the coupling's effect on the formation energy.", "The hull is built from a list of measured and predicted phases of these elements, in the same method. Most of those were relaxed by a learned potential and then loosely by DFT, which in a few left the potential's cell as it was.", "In our tests the cohesive energies of 22 transition metals missed by 0.4 eV per atom on average, and a compound carries its elements' errors in proportion.", "The states at the Fermi level are averaged over about 0.1 eV.", "A label such as Ta1 counts that element's sites, in the structure's order.", "The formation energy is relative to bcc Ta and antiferromagnetic δ-Mn (lower in r²SCAN than its usual form)."], "values": {"formation_energy_eV_per_atom": -0.02, "energy_above_hull_meV_per_atom": 51, "cohesive_energy_eV_per_atom": 6.79, "band_gap_eV": 0.0, "states_at_fermi_level_per_eV_per_atom": 0.61, "unenhanced_sommerfeld_coefficient_mJ_per_K2_per_mol_of_atoms": 1.43, "density_g_per_cm3": 15.36, "volume_Å3_per_atom": 16.15, "magnetic_order": "none", "formation_energy_with_spin_orbit_eV_per_atom": -0.03, "band_gap_with_spin_orbit_eV": 0.0, "states_at_fermi_level_with_spin_orbit_per_eV_per_atom": 0.62, "dimensions_of_bonding": 3, "is_polar": false, "nearest_neighbours_Å": {"Ta–Mn": 2.67, "Ta–Ta": 2.85}, "neighbours": {"Ta1": "12 Ta (8 at 2.85 and 4 at 3.13 Å) and 2 Mn at 3.31 Å", "Ta2": "4 Mn at 2.67 Å and 10 Ta (9 at 2.85 to 3.13 and 1 at 3.61 Å)", "Mn": "10 Ta (8 at 2.67 and 2 at 3.31 Å) and 4 Mn at 3.13 Å"}, "lowest_mixture_of_other_formulas": [{"formula": "TaMn", "space_group": "Pm-3m", "share_of_atoms": 0.5, "formation_energy_eV_per_atom": -0.131, "structure_is_by_analogy": true}, {"formula": "Ta", "space_group": "P-42_1m", "share_of_atoms": 0.5, "formation_energy_eV_per_atom": -0.01, "lies_below_the_elements_reference": true, "structure_is_from": "the Materials Project"}], "energy_above_that_mixture_meV_per_atom": 51}, "structure": {"cell": {"a": 3.125, "c": 6.616}, "sites": [["Ta", "1a", 0, 0, 0], ["Ta", "2h", 0.5, 0.5, 0.273], ["Mn", "1b", 0, 0, 0.5]], "relaxed_in": "r²SCAN", "before_relaxation": {"source": "a calculated one from the Alexandria database", "space_group": "P4/mmm", "cell": {"a": 3.15, "c": 6.602}, "sites": [["Ta", "1a", 0, 0, 0], ["Ta", "2h", 0.5, 0.5, 0.2708], ["Mn", "1b", 0, 0, 0.5]]}}, "notes_on_the_results": {"notes": ["Learned potentials relaxed some other structures of this formula and put them higher, and DFT didn't calculate them. The nearest is in space group Fm-3m, and is estimated to lie about 100 meV per atom higher.", "The relaxed crystal is itself among the listed phases, one from Alexandria.", "No lower state came from starting with parallel or opposed spins."]}, "run_times": {"relaxation_and_ground_state": ["The learned potential PET-OMat, first guess at the structure, which DFT may not use (4 atoms): 12 s on 4 vCPUs (AMD EPYC).", "Our DFT code, r²SCAN single point, 14 runs: from 5 s (4 atoms, 486 k-points, light settings) to 25 s (8 atoms, 216 k-points, spin-polarised, light settings) on 4 vCPUs, summing to 3.2 min.", "Our DFT code, r²SCAN single point (16 atoms, 128 k-points, spin-polarised, light settings): 14 s on 16 vCPUs (AMD EPYC).", "Our DFT code, r²SCAN relaxation, 3 runs (4 atoms): from 9 s (576 k-points, 6 steps) to 24 s (512 k-points, spin-polarised, 8 steps) on 4 vCPUs (AMD EPYC), summing to 52 s.", "Our DFT code, r²SCAN relaxation (4 atoms, 3,150 k-points, 6 steps): 11 s on 16 vCPUs (AMD EPYC).", "Our DFT code, r²SCAN single point, 3 runs (4 atoms, spin-polarised, light settings): from 16 s (486 k-points) to 18 s (512 k-points) on 4 vCPUs (AMD EPYC), summing to 51 s.", "Our DFT code, r²SCAN single point with band energies (4 atoms, 648 k-points, bands at 306 k-points): 10 s on 4 vCPUs (AMD EPYC).", "Our DFT code, r²SCAN single point with density of states (4 atoms, 1,944 k-points): 15 s on 4 vCPUs (Intel Xeon).", "Our DFT code, r²SCAN+SOC single point with density of states (4 atoms, 1,944 k-points): 13 s on 16 vCPUs (AMD EPYC).", "Together these used 32 vCPU-minutes."]}}